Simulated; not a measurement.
{"formula": "LaReCdH6", "space_group": "F-43m", "property": "band gap", "method": {"name": "HSE06, without phonons or spin–orbit coupling, but for the values that name the coupling", "program": "dft", "known_error": "In our tests on 150 semiconductors to which it gave 1 to 4 eV, HSE06 missed the measured gap by 0.3 eV on average, and was up to about 1 eV too narrow in ionic ones."}, "notes": ["HSE06's band edges were sought on its k-mesh, at points where the ground state's bands lie at or near their edges, and where its own levels pointed to a narrower gap. So a place that symmetry doesn't fix is usually taken from those bands, and is only rough.", "The change that spin–orbit coupling makes to the gap is from HSE06 made self-consistent with it.", "In our tests on 16 gaps under 4 eV, HSE06 with the coupling was 0.2 eV narrower than measured on average, and it can be 1 eV narrower in an ionic crystal.", "Coordinates of k are in the reciprocal axes of the conventional cell."], "structure": {"cell": {"a": 7.26}, "sites": [["La", "4a", 0, 0, 0], ["Re", "4c", 0.25, 0.25, 0.25], ["Cd", "4b", 0.5, 0.5, 0.5], ["H", "24g", 0.0082, 0.25, 0.25]], "relaxed_in": "r²SCAN", "starting_structure": "a calculated one, made by putting other elements into a structure from the Materials Project or the Crystallography Open Database and relaxing it with the learned potential PET-OMat"}, "values": {"band_gap_eV": 2.65, "gap_type": "indirect", "valence_top_at": "W", "conduction_bottom_at": "L", "least_direct_gap_eV": 3.01, "least_direct_gap_at": "near k = (0.58, 0.58, 0.33)", "band_gap_with_spin_orbit_eV": 2.42, "least_direct_gap_with_spin_orbit_eV": 2.78}, "ground_state": {"method": "r²SCAN", "program": "dft", "energy_above_hull_meV_per_atom": 0, "band_gap_eV": 2.02, "band_gap_with_spin_orbit_eV": 1.85, "magnetic_order": "none"}, "run_times": {"this_property": ["HSE06 single point with band energies, 2 runs (9 atoms): 11 s (4×4×4 k-mesh, bands at 2 k-points) and 12 s (5×5×5 k-mesh, bands at 4 k-points) on 16 vCPUs (Intel Xeon).", "HSE06+SOC single point with band energies (9 atoms, 4×4×4 k-mesh, bands at 2 k-points): 82 s on 16 vCPUs (Intel Xeon).", "Together these used 28 vCPU-minutes."]}}